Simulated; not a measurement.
{"formula": "ZnSnO2", "space_group": "C2/m", "property": "relaxed structure and formation energy", "method": {"name": "r²SCAN", "program": "dft", "known_error": "On oxides and halides in our tests, it missed measured formation enthalpies by 0.07 eV per atom and volumes by 1% on average. Its competing phases and elements may have used any of our builds. Put on one zero, their energies agreed within 0.13 meV per atom in nine of ten, but about one magnetic run in fifty ended in another state."}, "notes": ["A learned potential took the relaxation's first steps, and DFT finished it. No distortion of lower symmetry was looked for, except any that an order of spins or orbitals brings, so the crystal may be unstable against one.", "The values with spin–orbit coupling rest on a further run, with no atom moved. All the others leave it out.", "The hull is built from a list of measured and predicted phases of these elements, in the same method. Most of those were relaxed by a learned potential and then loosely by DFT, which in a few left the potential's cell as it was.", "A label such as Zn1 counts that element's sites, in the structure's order.", "The formation energy is relative to hcp Zn, grey Sn and O₂ molecules.", "The gap of an oxide of Zn, Cd, In or tetravalent Sn in r²SCAN is often half the real one."], "caution": "Some of these results are doubtful; see the notes after them.", "values": {"formation_energy_eV_per_atom": -1.391, "energy_above_hull_meV_per_atom": 128, "cohesive_energy_eV_per_atom": 3.99, "band_gap_eV": 1.93, "gap_is_direct": false, "least_direct_gap_eV": 2.23, "density_g_per_cm3": 5.87, "volume_Å3_per_atom": 15.27, "magnetic_order": "none", "formation_energy_with_spin_orbit_eV_per_atom": -1.385, "band_gap_with_spin_orbit_eV": 1.92, "least_direct_gap_with_spin_orbit_eV": 2.22, "dimensions_of_bonding": 3, "is_polar": false, "nearest_neighbours_Å": {"Zn–O": 1.93, "Sn–O": 2.11}, "neighbours": {"Zn1": "5 O (4 at 1.97 to 2.02 and 1 at 2.49 Å) [distorted ZnO₅ trigonal bipyramid]", "Zn2": "4 O (1 at 1.93, 2 at 2.00 and 1 at 2.01 Å) [ZnO₄, with angles of 87, 111, 116 and 144°]", "Sn1": "3 O (2 at 2.12 and 1 at 2.19 Å) [distorted SnO₃ trigonal pyramid]", "Sn2": "4 O (1 at 2.11, 2 at 2.22 and 1 at 2.46 Å) [SnO₄, all to one side, with angles of 73, 79, 99 and 122°]", "O1": "2 Zn at 1.97 and 2.49 Å and 2 Sn at 2.12 Å", "O2": "2 Zn at 2.01 and 2.02 Å and 2 Sn at 2.22 Å", "O3": "3 Zn (1 at 1.93 and 2 at 2.00 Å) and 1 Sn at 2.19 Å", "O4": "2 Zn at 2.00 Å and 2 Sn at 2.11 and 2.46 Å"}, "shortest_distances_of_other_pairs_Å": {"Zn–Sn": 3.11, "Zn–Zn": 3.28, "Sn–Sn": 3.38}, "lowest_mixture_of_other_formulas": [{"formula": "ZnO", "space_group": "P6_3mc", "share_of_atoms": 0.5, "formation_energy_eV_per_atom": -1.636, "structure_is_from": "the Materials Project"}, {"formula": "SnO2", "space_group": "P4_2/mnm", "share_of_atoms": 0.375, "formation_energy_eV_per_atom": -1.869, "structure_is_from": "the Materials Project"}, {"formula": "Sn", "share_of_atoms": 0.125}], "energy_above_that_mixture_meV_per_atom": 128}, "structure": {"cell": {"a": 16.065, "b": 3.383, "c": 11.895, "beta": 130.9}, "sites": [["Zn", "4i", 0.0848, 0, 0.1935], ["Zn", "4i", 0.1843, 0, 0.5887], ["Sn", "4i", 0.3209, 0, 0.9442], ["Sn", "4i", 0.4839, 0, 0.3318], ["O", "4i", 0.0752, 0, 0.976], ["O", "4i", 0.0879, 0, 0.3661], ["O", "4i", 0.3351, 0, 0.7736], ["O", "4i", 0.392, 0, 0.4347]], "relaxed_in": "r²SCAN", "before_relaxation": {"source": "a calculated one from the Alexandria database", "space_group": "P-1", "cell": {"a": 3.443, "b": 8.297, "c": 9.282, "alpha": 89.26, "beta": 79.39, "gamma": 78.59}, "sites": [["Zn", "2i", 0.1045, 0.2219, 0.0878], ["Zn", "2i", 0.3905, 0.0255, 0.6953], ["Sn", "2i", 0.1196, 0.6973, 0.5564], ["Sn", "2i", 0.3424, 0.6307, 0.169], ["O", "2i", 0.0641, 0.1032, 0.2726], ["O", "2i", 0.2283, 0.1954, 0.865], ["O", "2i", 0.401, 0.1759, 0.5246], ["O", "2i", 0.4451, 0.6493, 0.9341]]}}, "notes_on_the_results": {"notes": ["The crystal's relaxation began in space group P-1 with 16 atoms in the primitive cell, and ended within 0.03 Å of the higher symmetry of space group C2/m.", "Through its 5 O, Zn1 shares edges with 1 Zn and 2 Sn, and corners with 5 Zn (Zn–O–Zn 113 to 145°) and 4 Sn. Through its 4 O, Zn2 shares edges with 2 Sn, and corners with 5 Zn (Zn–O–Zn 113 to 145°) and 3 Sn. Through its 3 O, Sn1 shares edges with 2 Zn, and corners with 3 Zn and 2 Sn (Sn–O–Sn 106°). Through its 4 O, Sn2 shares edges with 2 Zn and 1 Sn, and corners with 4 Zn and 2 Sn (Sn–O–Sn 99°).", "Learned potentials relaxed some other structures of this formula and put them higher, and DFT didn't calculate them, so one may still be lower.", "No moments survive from a start with parallel spins.", "The band gap is indirect, from a point near k = (0.95, 0.42, −0.52) to a point near k = (0.73, 0, −0.07). The least direct gap lies at a point near k = (0.63, 0, 0.08). Here k is in the reciprocal axes of the conventional cell."]}, "run_times": {"relaxation_and_ground_state": ["The learned potential PET-MAD, first guess at the structure, which DFT may not use (16 atoms): 18 s on 4 vCPUs (Intel Xeon).", "r²SCAN single point, 2 runs (16 atoms): 10 s (24 k-points) and 17 s (48 k-points, spin-polarised) on 4 vCPUs (AMD EPYC).", "r²SCAN relaxation (16 atoms, 48 k-points, 10 steps): 22 s on 16 vCPUs (Intel Xeon).", "r²SCAN relaxation (16 atoms, 176 k-points, 2 steps): 68 s on 4 vCPUs (Intel Xeon Platinum 8259CL).", "r²SCAN single point with band energies, 2 runs (16 atoms, 48 k-points): 8 s (bands at 45 k-points) and 12 s (bands at 154 k-points) on 16 vCPUs (AMD EPYC).", "r²SCAN single point with band energies (16 atoms, 48 k-points, bands at 15 k-points): 15 s on 4 vCPUs (AMD EPYC).", "r²SCAN+SOC single point with band energies (16 atoms, 24 k-points, bands at 17 k-points): 15 s on 16 vCPUs (AMD EPYC).", "Together these used 24 vCPU-minutes."]}}